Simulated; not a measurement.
{"material": "amorphous Si₀.₆La₀.₄O₁.₈ on Si", "family": "amorphous insulators on silicon, germanium and other cubic channels", "design": {"channel": "Si", "host": "Si", "guest": "La", "share": 0.4, "nitrogen": 0}, "what": "one periodic stack of amorphous Si₀.₆La₀.₄O₁.₈ and Si(001), with two interfaces", "formula": "La16O88Si112", "method": "A stack is periodic, with two abrupt interfaces on Si(001), and has no native oxide, interlayer, hydrogen or fixed charge. The insulator has just enough extra anions to take the electrons of the faces' cut bonds. The insulator was melted and quenched between the faces by the learned potential PET-MAD, with every mass set to 25 u, under restraints that keep the channel whole, its back bonds free of anions, the anions apart and the film unpolarised. Then r²SCAN relaxed it for up to about eight steps at one k-point, with the channel's inner planes held, and lined up the two sides by the potentials at their atoms. The insulator's edges are medians over 6 cells of the glass alone, which PET-MAD quenched and r²SCAN relaxed. They are from PBE0 with 1/ε∞ of exact exchange, in one snapshot of PET-MAD's zero-point and 300 K vibrations. The channel's edges are HSE06's at r²SCAN's lattice, with the valence edge raised as spin–orbit coupling raises r²SCAN's. The code is our DFT code, but for the channel's lattice and spin–orbit shift and the glass's ε∞, which are VASP's.", "check_against_measurements": {"summary": "This method failed its check, against internal photoemission from one group on 12 channels and photoemission from seven groups on silicon. Between channels, a change in the insulator's conduction edge over the channel's valence edge was 0.68 eV off (root mean square), where 0.5 was allowed and predicting no change gives 0.70. A change of insulator was 0.69 eV off for electrons, against 0.64, and 0.87 for holes, against 0.92. Without silica, both were about twice as far off as predicting no change. Against internal photoemission, the conduction edges of insulators other than silica lay 0.5 eV too low on silicon, on average, and 0.5 eV too high on germanium. Barriers for holes were 0.7 eV too high on average, and Al₂O₃'s and HfO₂'s on silicon 0.9 to 2.3 eV too high. Nine of the alloy channels weren't compared, SiGe among them. The channel's gap, which the barrier for electrons subtracts, is unchecked, as are the density, the permittivity and the bonds.", "properties": {}}, "caveats": ["The potential feels no long-range field, and it sets where the ions near the interface end up, and so the interface's dipole. Melting eight pairs again in r²SCAN moved their mean barriers by up to 0.7 eV, and the standard errors leave that out.", "A stack has a gap if r²SCAN gives it over 0.3 eV at its one k-point. The others are averaged in, and the mean is unsound if they are the majority.", "By our own rule, a cell is partly crystallised if its cations' strongest Bragg peak is over half a perfect crystal's. Glassy ones have 0.15 to 0.4 of it, and some lie between.", "The hybrid's gaps of these glasses can miss those of real films by about 2 eV either way. Silica's is 9.9 eV against a measured 8.9 (Afanas'ev and Stesmans, 2000)."], "against_photoemission": "This very pair wasn't compared. In the check's Si₀.₆Hf₀.₄O₂ on Si, the insulator's conduction edge over the channel's valence edge is 0.28 eV above one group's measured value, and the barrier for holes is 1.22 eV above one group's measured value. In the check's SiO₂ on Si, the insulator's conduction edge over the channel's valence edge is 0.11 eV below the median of 3 series of measurements (whose values span 0.2 eV), and the barrier for holes is 1.13 eV above the median of 5 series of measurements (whose values span 0.5 eV). This design may miss by another amount.", "this_stack": {"electron_barrier_ev": 2.606, "hole_barrier_ev": 3.63, "r2scan_gap_at_one_k_point_ev": 0.673}, "mean_of_all_stacks": {"electron_barrier_ev": 2.479, "hole_barrier_ev": 3.758, "percent_with_a_gap": 90.0}, "partly_crystallised": false, "strongest_bragg_peak_of_the_cations": 0.218, "mean_atom_of_the_channel_faces": {"bonds_to_insulator_anions": 1.938, "bonds_to_insulator_cations": 0.0, "bonds_along_the_face": 0.0, "share_with_under_four_bonds": 0.062}, "largest_force_left_ev_angstrom": 0.091, "quench_ps": 13.8, "structure_from_learned_potential": {"lattice_angstrom": [[10.88, 0.0, 0.0], [0.0, 10.88, 0.0], [0.0, 0.0, 31.41]], "sites_fractional": [["Si", 0.9824, 0.9724, 0.4304], ["Si", 0.2742, 0.2645, 0.4437], ["Si", 0.9722, 0.4742, 0.4354], ["Si", 0.2707, 0.76, 0.4269], ["Si", 0.4718, 0.975, 0.4374], ["Si", 0.7801, 0.254, 0.4314], ["Si", 0.4734, 0.4807, 0.4337], ["Si", 0.7778, 0.7767, 0.4185], ["Si", 0.1286, 0.3692, 0.3961], ["Si", 0.3724, 0.1255, 0.3944], ["Si", 0.1238, 0.8685, 0.3877], ["Si", 0.376, 0.6167, 0.3864], ["Si", 0.6234, 0.3668, 0.3945], ["Si", 0.8828, 0.1188, 0.387], ["Si", 0.6156, 0.8805, 0.3898], ["Si", 0.8757, 0.6131, 0.3879], ["Si", 0.0063, 0.2515, 0.3472], ["Si", 0.2494, 0.0023, 0.3476], ["Si", 0.9988, 0.7457, 0.3453], ["Si", 0.2433, 0.4943, 0.347], ["Si", 0.4988, 0.2462, 0.3487], ["Si", 0.7485, 0.0006, 0.346], ["Si", 0.5006, 0.7472, 0.3457], ["Si", 0.7414, 0.4933, 0.3472], ["Si", 0.125, 0.125, 0.3031], ["Si", 0.375, 0.375, 0.3031], ["Si", 0.125, 0.625, 0.3031], ["Si", 0.375, 0.875, 0.3031], ["Si", 0.625, 0.125, 0.3031], ["Si", 0.875, 0.375, 0.3031], ["Si", 0.625, 0.625, 0.3031], ["Si", 0.875, 0.875, 0.3031], ["Si", 0.0, 0.0, 0.2598], ["Si", 0.25, 0.25, 0.2598], ["Si", 0.0, 0.5, 0.2598], ["Si", 0.25, 0.75, 0.2598], ["Si", 0.5, 0.0, 0.2598], ["Si", 0.75, 0.25, 0.2598], ["Si", 0.5, 0.5, 0.2598], ["Si", 0.75, 0.75, 0.2598], ["Si", 0.125, 0.375, 0.2165], ["Si", 0.375, 0.125, 0.2165], ["Si", 0.125, 0.875, 0.2165], ["Si", 0.375, 0.625, 0.2165], ["Si", 0.625, 0.375, 0.2165], ["Si", 0.875, 0.125, 0.2165], ["Si", 0.625, 0.875, 0.2165], ["Si", 0.875, 0.625, 0.2165], ["Si", 0.0, 0.25, 0.1732], ["Si", 0.25, 0.0, 0.1732], ["Si", 0.0, 0.75, 0.1732], ["Si", 0.25, 0.5, 0.1732], ["Si", 0.5, 0.25, 0.1732], ["Si", 0.75, 0.0, 0.1732], ["Si", 0.5, 0.75, 0.1732], ["Si", 0.75, 0.5, 0.1732], ["Si", 0.125, 0.125, 0.1299], ["Si", 0.375, 0.375, 0.1299], ["Si", 0.125, 0.625, 0.1299], ["Si", 0.375, 0.875, 0.1299], ["Si", 0.625, 0.125, 0.1299], ["Si", 0.875, 0.375, 0.1299], ["Si", 0.625, 0.625, 0.1299], ["Si", 0.875, 0.875, 0.1299], ["Si", 0.0012, 0.0036, 0.0888], ["Si", 0.2456, 0.2524, 0.0852], ["Si", 0.0013, 0.5001, 0.0833], ["Si", 0.2501, 0.7448, 0.0874], ["Si", 0.5004, 0.0025, 0.0875], ["Si", 0.7491, 0.2522, 0.0847], ["Si", 0.5077, 0.4955, 0.0848], ["Si", 0.7504, 0.7438, 0.0855], ["Si", 0.1269, 0.3758, 0.0373], ["Si", 0.3725, 0.1243, 0.0441], ["Si", 0.1196, 0.8725, 0.048], ["Si", 0.3761, 0.6184, 0.0442], ["Si", 0.6329, 0.3763, 0.0359], ["Si", 0.8851, 0.1305, 0.0445], ["Si", 0.6259, 0.8768, 0.0455], ["Si", 0.872, 0.6207, 0.0381], ["Si", 0.9811, 0.2666, 0.994], ["Si", 0.2594, 0.9765, 0.0057], ["Si", 0.9817, 0.7738, 0.0018], ["Si", 0.2828, 0.4774, 0.9961], ["Si", 0.4846, 0.256, 0.9995], ["Si", 0.7813, 0.9797, 0.0072], ["Si", 0.4715, 0.7762, 0.0068], ["Si", 0.7783, 0.4819, 0.9859], ["O", 0.6588, 0.3561, 0.608], ["O", 0.5842, 0.4387, 0.79], ["O", 0.7398, 0.5398, 0.9389], ["Si", 0.5221, 0.8077, 0.9159], ["O", 0.7421, 0.0516, 0.5502], ["O", 0.2235, 1.0, 0.6728], ["O", 0.236, 0.2987, 0.6566], ["O", 0.3706, 0.8641, 0.4414], ["O", 0.9719, 0.9535, 0.5574], ["O", 0.8304, 0.4778, 0.781], ["O", 0.0356, 0.1953, 0.9521], ["O", 0.453, 0.9424, 0.6725], ["La", 0.1366, 0.8614, 0.74], ["O", 0.2857, 0.8409, 0.5325], ["O", 0.5219, 0.731, 0.9608], ["O", 0.8705, 0.6, 0.5517], ["O", 0.1645, 0.5622, 0.6255], ["O", 0.0566, 0.7242, 0.9621], ["Si", 0.2109, 0.6672, 0.6577], ["O", 0.6893, 0.13, 0.8913], ["O", 0.7497, 0.8493, 0.5889], ["La", 0.721, 0.6402, 0.5988], ["O", 0.2396, 0.1385, 0.8078], ["O", 0.0391, 0.031, 0.7787], ["O", 0.3843, 0.3626, 0.9829], ["O", 0.8723, 0.2536, 0.5414], ["O", 0.6328, 0.7301, 0.8925], ["Si", 0.5644, 0.3486, 0.5679], ["Si", 0.6194, 0.3766, 0.6582], ["Si", 0.6103, 0.926, 0.7944], ["O", 0.3462, 0.5976, 0.5346], ["O", 0.6277, 0.2589, 0.5335], ["O", 0.4891, 0.2253, 0.8625], ["O", 0.8871, 0.1249, 0.7005], ["Si", 0.7513, 0.182, 0.5247], ["La", 0.1945, 0.7197, 0.9101], ["O", 0.2547, 0.53, 0.9493], ["La", 0.4922, 0.6151, 0.7219], ["O", 0.8728, 0.0364, 0.6253], ["O", 0.3549, 0.9929, 0.5983], ["La", 0.1835, 0.4383, 0.713], ["O", 0.6815, 0.0072, 0.6736], ["O", 0.9809, 0.747, 0.7779], ["Si", 0.8798, 0.4183, 0.6632], ["O", 0.0888, 0.2165, 0.5816], ["La", 0.2485, 0.3986, 0.5912], ["O", 0.9987, 0.5433, 0.48], ["O", 0.5645, 0.034, 0.827], ["Si", 0.2418, 0.705, 0.5208], ["O", 0.2115, 0.5385, 0.8623], ["La", 0.5139, 0.9289, 0.5512], ["O", 0.358, 0.401, 0.8193], ["O", 0.5193, 0.5647, 0.4744], ["Si", 0.6542, 0.5798, 0.8967], ["Si", 0.9745, 0.3083, 0.5727], ["O", 0.2219, 0.6912, 0.4695], ["Si", 0.133, 0.1081, 0.9256], ["O", 0.731, 0.0605, 0.9675], ["Si", 0.2765, 0.5281, 0.8164], ["O", 0.755, 0.1691, 0.4737], ["O", 0.5287, 0.1859, 0.9548], ["Si", 0.3679, 0.7827, 0.7949], ["O", 0.3896, 0.8147, 0.8937], ["O", 0.4816, 0.2181, 0.7727], ["O", 0.1134, 0.6562, 0.5412], ["La", 0.8376, 0.2629, 0.7586], ["O", 0.3755, 0.3773, 0.4512], ["O", 0.1025, 0.7037, 0.6913], ["Si", 0.6177, 0.1657, 0.8465], ["La", 0.1543, 0.0338, 0.5313], ["O", 0.3927, 0.4129, 0.7391], ["La", 0.9463, 0.9126, 0.8355], ["O", 0.0469, 0.022, 0.472], ["O", 0.3147, 0.5933, 0.6852], ["O", 0.8797, 0.3705, 0.9778], ["O", 0.674, 0.6475, 0.7697], ["O", 0.9205, 0.3442, 0.6194], ["Si", 0.9991, 0.5642, 0.5313], ["O", 0.9807, 0.3762, 0.6977], ["O", 0.361, 0.8713, 0.9927], ["Si", 0.8308, 0.0091, 0.6751], ["O", 0.8722, 0.8695, 0.442], ["La", 0.8427, 0.7016, 0.7224], ["O", 0.8765, 0.8766, 0.9881], ["O", 0.016, 0.736, 0.8662], ["O", 0.1679, 0.531, 0.7818], ["O", 0.5536, 0.9546, 0.9237], ["O", 0.5675, 0.4938, 0.5521], ["Si", 0.3243, 0.9292, 0.6432], ["La", 0.0735, 0.1626, 0.6606], ["Si", 0.6236, 0.0832, 0.9341], ["O", 0.5148, 0.0056, 0.4852], ["O", 0.0263, 0.2739, 0.7917], ["O", 0.7309, 0.5513, 0.851], ["O", 0.4286, 0.3083, 0.5771], ["La", 0.3902, 0.1677, 0.7095], ["O", 0.349, 0.7896, 0.7438], ["La", 0.3397, 0.0391, 0.8574], ["O", 0.0409, 0.4281, 0.5513], ["Si", 0.5852, 0.9134, 0.6957], ["O", 0.8929, 0.8855, 0.6933], ["O", 0.2539, 0.855, 0.8158], ["Si", 0.7002, 0.5304, 0.7997], ["Si", 0.8415, 0.964, 0.5796], ["O", 0.0845, 0.0196, 0.8879], ["O", 0.2465, 0.1893, 0.9068], ["O", 0.5268, 0.2744, 0.6738], ["Si", 0.4946, 0.5976, 0.524], ["O", 0.5562, 0.7221, 0.5414], ["O", 0.7523, 0.8966, 0.8001], ["Si", 0.1184, 0.1618, 0.7798], ["O", 0.5727, 0.9635, 0.7447], ["O", 0.1967, 0.0147, 0.9607], ["La", 0.3671, 0.3748, 0.9003], ["O", 0.5838, 0.5203, 0.6614], ["O", 0.8715, 0.3665, 0.4461], ["La", 0.993, 0.5724, 0.8258], ["O", 0.5059, 0.8249, 0.8074], ["O", 0.1702, 0.1947, 0.7312], ["O", 0.7528, 0.3571, 0.6831], ["O", 0.6294, 0.7736, 0.6913], ["O", 0.5296, 0.5042, 0.8974], ["O", 0.2325, 0.2047, 0.4876], ["O", 0.8545, 0.5624, 0.6562], ["Si", 0.4583, 0.3587, 0.7819], ["O", 0.3763, 0.6344, 0.8057], ["O", 0.7196, 0.221, 0.8157], ["O", 0.2817, 0.7869, 0.6371]]}, "structure_after_r2scan": {"lattice_angstrom": [[10.88, 0.0, 0.0], [0.0, 10.88, 0.0], [0.0, 0.0, 31.41]], "sites_fractional": [["Si", 0.9862, 0.9763, 0.4307], ["Si", 0.2737, 0.2695, 0.4424], ["Si", 0.9748, 0.4818, 0.4336], ["Si", 0.2781, 0.7654, 0.4253], ["Si", 0.4755, 0.9831, 0.4358], ["Si", 0.7835, 0.262, 0.4314], ["Si", 0.4731, 0.485, 0.4347], ["Si", 0.783, 0.7839, 0.4166], ["Si", 0.1294, 0.3739, 0.3958], ["Si", 0.3729, 0.1307, 0.3939], ["Si", 0.1265, 0.8719, 0.388], ["Si", 0.3796, 0.6189, 0.3858], ["Si", 0.6238, 0.3712, 0.3955], ["Si", 0.8843, 0.1231, 0.3878], ["Si", 0.6171, 0.8844, 0.3893], ["Si", 0.8762, 0.6164, 0.3864], ["Si", 0.0077, 0.2538, 0.3471], ["Si", 0.2515, 0.0045, 0.3473], ["Si", 0.0019, 0.7497, 0.345], ["Si", 0.2454, 0.4962, 0.3467], ["Si", 0.5005, 0.2493, 0.3486], ["Si", 0.7525, 0.0035, 0.3458], ["Si", 0.5031, 0.7495, 0.3452], ["Si", 0.7416, 0.4943, 0.3468], ["Si", 0.125, 0.125, 0.3031], ["Si", 0.375, 0.375, 0.3031], ["Si", 0.125, 0.625, 0.3031], ["Si", 0.375, 0.875, 0.3031], ["Si", 0.625, 0.125, 0.3031], ["Si", 0.875, 0.375, 0.3031], ["Si", 0.625, 0.625, 0.3031], ["Si", 0.875, 0.875, 0.3031], ["Si", 0.0, 0.0, 0.2598], ["Si", 0.25, 0.25, 0.2598], ["Si", 0.0, 0.5, 0.2598], ["Si", 0.25, 0.75, 0.2598], ["Si", 0.5, 0.0, 0.2598], ["Si", 0.75, 0.25, 0.2598], ["Si", 0.5, 0.5, 0.2598], ["Si", 0.75, 0.75, 0.2598], ["Si", 0.125, 0.375, 0.2165], ["Si", 0.375, 0.125, 0.2165], ["Si", 0.125, 0.875, 0.2165], ["Si", 0.375, 0.625, 0.2165], ["Si", 0.625, 0.375, 0.2165], ["Si", 0.875, 0.125, 0.2165], ["Si", 0.625, 0.875, 0.2165], ["Si", 0.875, 0.625, 0.2165], ["Si", 0.0, 0.25, 0.1732], ["Si", 0.25, 0.0, 0.1732], ["Si", 0.0, 0.75, 0.1732], ["Si", 0.25, 0.5, 0.1732], ["Si", 0.5, 0.25, 0.1732], ["Si", 0.75, 0.0, 0.1732], ["Si", 0.5, 0.75, 0.1732], ["Si", 0.75, 0.5, 0.1732], ["Si", 0.125, 0.125, 0.1299], ["Si", 0.375, 0.375, 0.1299], ["Si", 0.125, 0.625, 0.1299], ["Si", 0.375, 0.875, 0.1299], ["Si", 0.625, 0.125, 0.1299], ["Si", 0.875, 0.375, 0.1299], ["Si", 0.625, 0.625, 0.1299], ["Si", 0.875, 0.875, 0.1299], ["Si", 0.9998, 0.005, 0.0893], ["Si", 0.2443, 0.2531, 0.0857], ["Si", 0.999, 0.5013, 0.0837], ["Si", 0.2489, 0.7461, 0.0882], ["Si", 0.4995, 0.0026, 0.0875], ["Si", 0.7489, 0.2534, 0.085], ["Si", 0.5072, 0.4966, 0.0854], ["Si", 0.7482, 0.7456, 0.0855], ["Si", 0.1236, 0.3763, 0.0382], ["Si", 0.3698, 0.1242, 0.0448], ["Si", 0.1163, 0.8717, 0.0493], ["Si", 0.3749, 0.6203, 0.0454], ["Si", 0.632, 0.3781, 0.0364], ["Si", 0.8841, 0.1323, 0.0448], ["Si", 0.6238, 0.8779, 0.0446], ["Si", 0.8693, 0.6223, 0.0385], ["Si", 0.9774, 0.2696, 0.9942], ["Si", 0.2525, 0.9781, 0.0075], ["Si", 0.9793, 0.7755, 0.0026], ["Si", 0.2811, 0.4783, 0.9989], ["Si", 0.4826, 0.2576, 0.0018], ["Si", 0.7804, 0.9826, 0.0074], ["Si", 0.4655, 0.7783, 0.007], ["Si", 0.7741, 0.4846, 0.9869], ["O", 0.6417, 0.3396, 0.6067], ["O", 0.5855, 0.4259, 0.7955], ["O", 0.734, 0.5461, 0.9401], ["Si", 0.5119, 0.8169, 0.9164], ["O", 0.7357, 0.0853, 0.5534], ["O", 0.2126, 0.0223, 0.6728], ["O", 0.2311, 0.3198, 0.6608], ["O", 0.3766, 0.8704, 0.4397], ["O", 0.9638, 0.9837, 0.5598], ["O", 0.8193, 0.5021, 0.7814], ["O", 0.0298, 0.2001, 0.9516], ["O", 0.4426, 0.9718, 0.6756], ["La", 0.1348, 0.8667, 0.7377], ["O", 0.2892, 0.8598, 0.5307], ["O", 0.5058, 0.7329, 0.9599], ["O", 0.8735, 0.6186, 0.5467], ["O", 0.1414, 0.6104, 0.6146], ["O", 0.0528, 0.725, 0.9625], ["Si", 0.206, 0.6766, 0.6535], ["O", 0.6842, 0.1358, 0.8927], ["O", 0.7401, 0.8791, 0.589], ["La", 0.7343, 0.6671, 0.5961], ["O", 0.2114, 0.177, 0.8153], ["O", 0.0446, 0.0374, 0.7783], ["O", 0.3814, 0.3635, 0.9858], ["O", 0.8694, 0.2846, 0.5412], ["O", 0.6226, 0.7374, 0.8937], ["Si", 0.5553, 0.3633, 0.5652], ["Si", 0.6209, 0.4003, 0.6535], ["Si", 0.6019, 0.9259, 0.7946], ["O", 0.3479, 0.6176, 0.5374], ["O", 0.6237, 0.2875, 0.5278], ["O", 0.4845, 0.2271, 0.8616], ["O", 0.8805, 0.1423, 0.704], ["Si", 0.7495, 0.2095, 0.5248], ["La", 0.1964, 0.7162, 0.9126], ["O", 0.2543, 0.531, 0.9521], ["La", 0.4859, 0.6182, 0.7087], ["O", 0.8629, 0.0602, 0.6284], ["O", 0.3489, 0.0066, 0.5993], ["La", 0.1736, 0.4661, 0.7178], ["O", 0.6742, 0.03, 0.6785], ["O", 0.9784, 0.7612, 0.7787], ["Si", 0.8794, 0.4533, 0.6625], ["O", 0.0804, 0.2457, 0.5856], ["La", 0.2488, 0.4322, 0.5976], ["O", 0.0047, 0.5575, 0.4765], ["O", 0.5625, 0.0284, 0.8302], ["Si", 0.2463, 0.7228, 0.5195], ["O", 0.1878, 0.5259, 0.8688], ["La", 0.5098, 0.9437, 0.5496], ["O", 0.3557, 0.4178, 0.8246], ["O", 0.5155, 0.5697, 0.4759], ["Si", 0.6446, 0.5871, 0.8985], ["Si", 0.9728, 0.3408, 0.572], ["O", 0.2379, 0.6962, 0.4686], ["Si", 0.1293, 0.1093, 0.9274], ["O", 0.7313, 0.0669, 0.9684], ["Si", 0.2603, 0.5344, 0.824], ["O", 0.762, 0.1806, 0.4747], ["O", 0.5266, 0.1918, 0.9563], ["Si", 0.3615, 0.7825, 0.7947], ["O", 0.3801, 0.8321, 0.8941], ["O", 0.4502, 0.2337, 0.772], ["O", 0.1103, 0.686, 0.5358], ["La", 0.8117, 0.2841, 0.757], ["O", 0.3741, 0.3826, 0.4514], ["O", 0.1172, 0.6895, 0.6951], ["Si", 0.613, 0.1638, 0.8474], ["La", 0.15, 0.0532, 0.5329], ["O", 0.3834, 0.4506, 0.7456], ["La", 0.9502, 0.9236, 0.8349], ["O", 0.0484, 0.0222, 0.4731], ["O", 0.3109, 0.5736, 0.6673], ["O", 0.8765, 0.3742, 0.9778], ["O", 0.6387, 0.6426, 0.7676], ["O", 0.9101, 0.3947, 0.6154], ["Si", 0.0042, 0.5847, 0.5275], ["O", 0.9803, 0.3972, 0.6946], ["O", 0.3542, 0.8738, 0.9939], ["Si", 0.8241, 0.0273, 0.6779], ["O", 0.8754, 0.8723, 0.4421], ["La", 0.8179, 0.7294, 0.7303], ["O", 0.8752, 0.8794, 0.9884], ["O", 0.0219, 0.7466, 0.866], ["O", 0.1553, 0.5349, 0.788], ["O", 0.5529, 0.9585, 0.9274], ["O", 0.5684, 0.512, 0.5549], ["Si", 0.3172, 0.9506, 0.645], ["La", 0.062, 0.1891, 0.6625], ["Si", 0.6207, 0.0883, 0.9358], ["O", 0.5196, 0.0158, 0.4832], ["O", 0.9958, 0.2795, 0.789], ["O", 0.7186, 0.5631, 0.8516], ["O", 0.4155, 0.3305, 0.5718], ["La", 0.3774, 0.1991, 0.7054], ["O", 0.3412, 0.7526, 0.7445], ["La", 0.3274, 0.0549, 0.8531], ["O", 0.0495, 0.4517, 0.5488], ["Si", 0.5737, 0.9362, 0.6984], ["O", 0.8859, 0.9016, 0.6945], ["O", 0.2598, 0.8879, 0.8049], ["Si", 0.6833, 0.5385, 0.8005], ["Si", 0.8327, 0.9946, 0.5815], ["O", 0.0811, 0.0253, 0.8883], ["O", 0.2481, 0.1865, 0.9113], ["O", 0.5184, 0.3346, 0.681], ["Si", 0.4958, 0.6119, 0.5251], ["O", 0.5606, 0.7385, 0.5391], ["O", 0.7443, 0.8889, 0.7946], ["Si", 0.1036, 0.1789, 0.7805], ["O", 0.5571, 0.9793, 0.7477], ["O", 0.1809, 0.0141, 0.964], ["La", 0.3635, 0.3736, 0.9034], ["O", 0.5979, 0.5467, 0.6471], ["O", 0.8745, 0.3752, 0.4458], ["La", 0.979, 0.579, 0.8299], ["O", 0.5009, 0.8211, 0.8059], ["O", 0.1651, 0.2163, 0.7338], ["O", 0.7523, 0.3842, 0.6794], ["O", 0.6155, 0.7962, 0.6928], ["O", 0.522, 0.5091, 0.9002], ["O", 0.2315, 0.2082, 0.4862], ["O", 0.8534, 0.5982, 0.6615], ["Si", 0.4466, 0.3749, 0.7848], ["O", 0.3398, 0.6592, 0.8234], ["O", 0.7133, 0.2113, 0.8146], ["O", 0.2837, 0.8048, 0.645]]}, "definitions": "The barrier for holes is the channel's valence edge less the insulator's, and that for electrons is the insulator's conduction edge less the channel's. By our own rule, the glass's valence edge passes over one filled level for every 20 anions, which in oxides usually puts it 0.2 to 0.7 eV under the highest, and with nitrogen can put it further. Its conduction edge passes over up to as many empty levels that are spread over fewer than ten atoms.", "run_times": ["r²SCAN and HSE06 on the channel's crystal in our DFT code (8 atoms): 26 s on 16 vCPUs (Intel Xeon).", "melt, quench and vibrations of the glass with PET-MAD, 6 runs (112 atoms): 1,949 to 2,708 s each on 4 vCPUs (AMD EPYC).", "r²SCAN relaxation of the glass in our DFT code, 6 runs (112 atoms): 209 to 543 s each on 16 vCPUs (AMD EPYC).", "levels of the glass in our DFT code, once with HSE06 and twice with dielectric-dependent PBE0, 6 runs (112 atoms): 307 to 638 s each on 16 vCPUs (AMD EPYC).", "melt and quench of the insulator on the channel with PET-MAD, 10 runs (216 atoms): 477 to 1,360 s each on 16 vCPUs (AMD EPYC, Intel Xeon).", "r²SCAN relaxation of the stack in our DFT code, 10 runs (216 atoms): 111 to 256 s each on 16 vCPUs (AMD EPYC, Intel Xeon)."]}